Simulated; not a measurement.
{"formula": "YRuPd2Ga4", "space_group": "R-3m", "property": "electric field gradients and quadrupole couplings", "method": {"name": "r²SCAN", "program": "our DFT code", "known_error": "In our tests on 74 crystals, 83 quadrupole couplings of various elements lay typically 10% from the measured ones, and within 25% four times in five, though small ones can be far off."}, "notes": ["The gradients are for atoms at rest. Vzz is the tensor's principal value of largest size. A coupling is the size of eQVzz/h, for the isotope's tabulated quadrupole moment Q (Stone, IAEA, INDC(NDS)-0833, 2021). A site's number counts its element's sites in the structure's order.", "The gradient at Pd is what is left of large parts that cancel. In our repeats of gradients over 0.3 × 10²¹ V/m² that passed our other checks, our DFT code's and VASP's sizes differed by over a quarter at 3 of 36 sites of Pd and 12 of 55 of Pt."], "caution": "Some of these results are doubtful; see the notes after them.", "values": {"sites": {"Y": {"Vzz_1e21_V_per_m2": 3.26, "asymmetry": 0.0}, "Ru": {"Vzz_1e21_V_per_m2": -0.63, "asymmetry": 0.0, "isotope": "101Ru", "quadrupole_coupling_size_MHz": 7.04, "highest_NQR_line_MHz": 2.11}, "Pd": {"Vzz_1e21_V_per_m2": -0.96, "asymmetry": 0.0, "isotope": "105Pd", "quadrupole_coupling_size_MHz": 15.3, "highest_NQR_line_MHz": 4.59}, "Ga1": {"Vzz_1e21_V_per_m2": 7.38, "asymmetry": 0.0, "Vzz_axis": "along c (towards a neighbouring Pd)", "isotope": "69Ga", "quadrupole_coupling_size_MHz": 30.5, "highest_NQR_line_MHz": 15.3}, "Ga2": {"Vzz_1e21_V_per_m2": -4.02, "asymmetry": 0.0, "Vzz_axis": "along c (towards a neighbouring Ru)", "isotope": "69Ga", "quadrupole_coupling_size_MHz": 16.6, "highest_NQR_line_MHz": 8.3}}}, "structure": {"cell": {"a": 4.212, "c": 26.157}, "sites": [["Y", "3a", 0, 0, 0], ["Ru", "3b", 0, 0, 0.5], ["Pd", "6c", 0, 0, 0.2367], ["Ga", "6c", 0, 0, 0.1337], ["Ga", "6c", 0, 0, 0.4003]], "relaxed_in": "r²SCAN", "starting_structure": "a calculated one from the Alexandria database"}, "ground_state": {"method": "r²SCAN", "program": "our DFT code", "energy_above_hull_meV_per_atom": 82, "magnetic_order": "none"}, "notes_on_the_results": {"notes": ["By Löwdin's projections, Ga1's p orbital along the axis of Vzz holds 0.64 electrons, and the two across it 0.75 each on average; Ga2's p orbital along the axis of Vzz holds 0.82 electrons, and the two across it 0.75 each on average. These counts move charge from anions to cations, so they compare only between sites with like neighbours, and to about 0.03 electron. In our tests an imbalance of under 0.2 electron followed the gradient poorly.", "At Y, Ru and Pd, a coarser mesh of k-points may change the gradient by up to a quarter, or by 0.04 × 10²¹ V/m² where it is small."]}, "run_times": {"this_property": ["Our DFT code, r²SCAN single point with electric field gradients (8 atoms, 3,200 k-points): 23 s on 16 vCPUs (Intel Xeon).", "Our DFT code, r²SCAN single point with electric field gradients (8 atoms, 1,350 k-points): 58 s on 4 vCPUs (Intel Xeon).", "Our DFT code, r²SCAN single point (8 atoms, 722 k-points): 27 s on 4 vCPUs (Intel Xeon).", "Together these used 12 vCPU-minutes."]}}